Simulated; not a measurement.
{"formula": "MoPd5Ag2", "space_group": "I4/mmm", "property": "orbital make-up of the electronic states", "method": {"name": "r²SCAN, with Löwdin's projections of the states", "program": "our DFT code", "known_error": "In our tests on 61 crystals, our DFT code and VASP agreed within 0.05 eV on a centre and 1 point on a share nine times in ten, but another choice of orbitals often changes a share by 10 to 60% of itself, and typically moves a centre by 0.1 eV, or by 0.3 for an early metal's d and 0.7 for a metal's p."}, "notes": ["Our DFT code projects the states on free atoms' orbitals, made orthogonal by Löwdin's method, and our own script averages over energy, so counts and shares are approximate.", "A shell's centre is the mean energy of the middle 80% of its filled states, over all its element's atoms, and its marks are the means around their 10% and 90% points. Its count includes its share of the bonds, so a formally empty shell has one too.", "Energies are from the Fermi level, and states are counted down to −12 eV, or −17 for Mo 4d. A shell may have gaps between its marks, so its centre is a mean and needn't be a level. Weight in a distant band can pull a mark far out, and the centre too.", "Densities of states are of both spins, and are converged to about 5%, except beside narrow peaks and in dips. Those at the Fermi level are averaged over about 0.1 eV, so beside a steep edge they take in its tail.", "The rest of the states lies in shells that aren't named, such as most elements' outer s, or in no orbital, as between the atoms. Most metals' empty p shells aren't projected on, so their neighbours' counts and shares take in part of that weight.", "The remaining notes are on the crystal's structure and ground state.", "r²SCAN can give a metal moments that are too large, or that the real one lacks, and can choose the wrong order."], "structure": {"cell": {"a": 3.967, "c": 15.731}, "sites": [["Mo", "2a", 0, 0, 0], ["Pd", "2b", 0, 0, 0.5], ["Pd", "8g", 0, 0.5, 0.118], ["Ag", "4e", 0, 0, 0.2523]], "relaxed_in": "r²SCAN", "starting_structure": "a calculated one from the Alexandria database"}, "values": {"filled_shells": {"Mo 4d": {"electrons_per_atom": 5.0, "centre_eV": -2.99, "lower_mark_eV": -5.4, "upper_mark_eV": -0.3}, "Pd 4d": {"electrons_per_atom": 9.3, "centre_eV": -3.05, "lower_mark_eV": -5.2, "upper_mark_eV": -1.1}, "Ag 4d": {"electrons_per_atom": 9.9, "centre_eV": -4.47, "lower_mark_eV": -5.7, "upper_mark_eV": -2.6}}, "states_at_the_fermi_level_per_eV_per_atom": 0.6, "mean_states_per_eV_per_atom_in_ranges_from_the_fermi_level": {"−1.5 to 0 eV": 0.85, "−0.3 to 0 eV": 0.57, "0 to 0.3 eV": 0.67, "0 to 1.5 eV": 0.64}, "shares_at_the_fermi_level_percent": {"Mo 4d": 39, "Pd 4d": 35, "Ag 4d": 3, "the rest": 23}, "states_at_the_fermi_level_per_eV_per_atom_of_its_element": {"Mo 4d": 1.88, "Pd 4d": 0.33, "Ag 4d": 0.074}}, "ground_state": {"method": "r²SCAN", "program": "our DFT code", "energy_above_hull_meV_per_atom": 31, "magnetic_order": "antiferromagnetic"}, "notes_on_the_results": {"notes": ["Within 1.5 eV of the Fermi level the density of states, per eV and atom and averaged over about 0.1 eV, is highest (1.33) at the lower end of that range. Within 1.5 eV of the Fermi level it is lowest (0.28) at the upper end of that range."]}, "run_times": {"this_property": ["Our DFT code, r²SCAN single point with density of states (16 atoms, 7×7×7 k-mesh, 2,028-point k-mesh for the density of states, spin-polarised): 4.4 min on 16 vCPUs (Intel Xeon)."]}}